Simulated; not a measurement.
{"formula": "BiMg2O2(AsO4)", "space_group": "Cmcm", "property": "infrared spectrum", "method": {"name": "r²SCAN, from the harmonic vibrations at Γ and the Born charges", "program": "dft", "known_error": "In our tests of r²SCAN on 200 measured infrared and Raman lines of 41 crystals, half of the frequencies were within 1.6% and nine in ten within 7%, soft ones worst, but no intensity was compared with a measurement."}, "notes": ["By symmetry, the optical modes are 9Ag + 9B1g + 5B2g + 7B3g, seen in Raman spectra alone; 7B1u + 9B2u + 7B3u, seen in infrared spectra alone; and 4Au, seen in neither.", "The lines are at their harmonic, transverse frequencies, and a negative one is imaginary. Stability away from Γ wasn't calculated. Only some are described one by one, mostly the strongest. Intensities are areas, averaged over directions and for a mole of the formula as it's written. A relative one has the largest as 100, and is null where symmetry forbids the line. Brackets give the direction of the field that is absorbed. Only the main shares of the kinetic energy are given. A line with no motion named may still stretch bonds.", "The values leave out spin–orbit coupling.", "The remaining notes are on the crystal's structure and ground state.", "With spin–orbit coupling a gap in r²SCAN is usually too narrow, so it needn't be nearer the real one than the gap without."], "caution": "Some of these results are doubtful; see the notes after them.", "structure": {"cell": {"a": 7.894, "b": 12.277, "c": 5.399}, "sites": [["Bi", "4c", 0, 0.0931, 0.25], ["Mg", "8g", 0.1952, 0.4081, 0.25], ["As", "4c", 0, 0.6982, 0.25], ["O", "8e", 0.1695, 0, 0], ["O", "8f", 0, 0.3825, 0.0051], ["O", "8g", 0.1759, 0.7729, 0.25]], "relaxed_in": "r²SCAN", "starting_structure": "a calculated one from the Materials Project"}, "values": {"infrared_active_lines": 23, "strongest_line_cm-1": null, "as_calculated_for_the_unstable_structure": {"strongest_line_cm-1": 303, "its_intensity_km_per_mol": 1312, "total_intensity_km_per_mol": 6013, "highest_polar_longitudinal_frequency_cm-1": 965, "lines": [{"frequency_cm-1": -34, "symmetry": "B1g", "relative_intensity": null, "raman_active": true, "kinetic_energy": "O 75%", "motion": "turns AsO₄ groups"}, {"frequency_cm-1": 303, "symmetry": "B1u (∥ c)", "relative_intensity": 100, "raman_active": false, "kinetic_energy": "O 88%"}, {"frequency_cm-1": 334, "symmetry": "B2u (∥ b)", "relative_intensity": 55, "raman_active": false, "kinetic_energy": "O 61%, Mg 36%", "motion": "bends AsO₄ groups"}, {"frequency_cm-1": 416, "symmetry": "B1u (∥ c)", "relative_intensity": 30, "raman_active": false, "kinetic_energy": "O 52%, Mg 39%", "motion": "stretches Mg–O"}, {"frequency_cm-1": 422, "symmetry": "B3u (∥ a)", "relative_intensity": 83, "raman_active": false, "kinetic_energy": "O 77%, Mg 18%", "motion": "stretches Mg–O"}, {"frequency_cm-1": 510, "symmetry": "B2u (∥ b)", "relative_intensity": 25, "raman_active": false, "kinetic_energy": "O 84%", "motion": "stretches Mg–O"}, {"frequency_cm-1": 783, "symmetry": "B1u (∥ c)", "relative_intensity": 52, "raman_active": false, "kinetic_energy": "O 81%, As 19%", "motion": "stretches As–O antisymmetrically"}, {"frequency_cm-1": 857, "symmetry": "B2u (∥ b)", "relative_intensity": 19, "raman_active": false, "kinetic_energy": "O 90%", "motion": "stretches As–O"}, {"frequency_cm-1": 919, "symmetry": "B3u (∥ a)", "relative_intensity": 38, "raman_active": false, "kinetic_energy": "O 84%, As 15%", "motion": "stretches As–O antisymmetrically"}, {"frequency_cm-1": 942, "symmetry": "B2u (∥ b)", "relative_intensity": 19, "raman_active": false, "kinetic_energy": "O 92%", "motion": "stretches As–O"}], "all_absorbing_lines_cm-1": [27, 45, 82, 110, 171, 241, 278, 303, 318, 334, 338, 377, 384, 385, 416, 422, 510, 520, 594, 783, 857, 919, 942], "their_relative_intensities": [5, 6, 0, 2, 1, 0, 0, 100, 0, 55, 1, 1, 3, 3, 30, 83, 25, 13, 1, 52, 19, 38, 19]}}, "ground_state": {"method": "r²SCAN", "program": "dft", "energy_above_hull_meV_per_atom": 12, "magnetic_order": "none"}, "notes_on_the_results": {"notes": ["The second strongest line, at 422 cm⁻¹, is 83% as strong as the strongest, so a small error could make them change places. No line or strength counts as a value, since the structure is unstable.", "The Born charges, as means over directions and each element's atoms, are 3.40 for Bi, 2.20 for Mg, 3.38 for As and −1.86 for O.", "An imaginary frequency means that in r²SCAN the crystal would distort along that vibration. Moving the atoms along the vibration at 34i cm⁻¹ would lower the space group to P2_1/m.", "The polar mode at 27 cm⁻¹ is so soft that a small error in the forces would move it far.", "The remaining notes are on the crystal's structure and ground state.", "Without spin–orbit coupling, a wide gap in r²SCAN of an oxide of Bi is typically within about 10% of the measured edge of absorption."]}, "run_times": {"this_property": ["r²SCAN DFPT Γ-point phonons, permittivity and Born charges with their ground state (20 atoms, 48 k-points, 96-point k-mesh for the field's response in a reduced basis): 5.7 min on 16 vCPUs (AMD EPYC)."]}}